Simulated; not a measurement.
{"formula": "Pd6AuZn", "space_group": "C2/m", "property": "relaxed structure and formation energy", "method": {"name": "r²SCAN", "program": "dft", "known_error": "On alloys and other crystals with few anions or none in our tests, it missed measured formation enthalpies by 0.05 eV per atom and volumes by 1.5% on average. Its competing phases and elements may have used one too. Put on one zero, their energies agreed within 0.13 meV per atom in nine of ten, but about one magnetic run in fifty ended in another state."}, "notes": ["A learned potential took the relaxation's first steps, and DFT finished it. No distortion of lower symmetry was looked for, except any that an order of spins or orbitals brings, so the crystal may be unstable against one.", "The values with spin–orbit coupling rest on a further run, with no atom moved. All the others leave it out.", "The hull is built from a list of measured and predicted phases of these elements, in the same method. Most of those were relaxed by a learned potential and then loosely by DFT, which in a few left the potential's cell as it was.", "In our tests the cohesive energies of 22 transition metals missed by 0.4 eV per atom on average, and a compound carries its elements' errors in proportion.", "The states at the Fermi level are averaged over about 0.1 eV.", "A label such as Pd1 counts that element's sites, in the structure's order.", "The formation energy is relative to fcc Pd (ferromagnetic in r²SCAN, unlike the real metal; the moments lower that metal by about 10 meV per Pd atom), fcc Au and hcp Zn.", "Our list of phases has no other structure of this formula, so none was compared."], "values": {"formation_energy_eV_per_atom": -0.209, "energy_above_hull_meV_per_atom": 2, "cohesive_energy_eV_per_atom": 3.9, "band_gap_eV": 0.0, "states_at_fermi_level_per_eV_per_atom": 0.93, "unenhanced_sommerfeld_coefficient_mJ_per_K2_per_mol_of_atoms": 2.2, "density_g_per_cm3": 12.43, "volume_Å3_per_atom": 15.04, "magnetic_order": "none", "formation_energy_with_spin_orbit_eV_per_atom": -0.213, "band_gap_with_spin_orbit_eV": 0.0, "states_at_fermi_level_with_spin_orbit_per_eV_per_atom": 0.93, "dimensions_of_bonding": 3, "is_polar": false, "nearest_neighbours_Å": {"Pd–Zn": 2.69, "Pd–Pd": 2.7, "Pd–Au": 2.8}, "neighbours": {"Pd1": "8 Pd at 2.74 to 2.88 Å, 1 Zn at 2.74 Å and 3 Au at 2.80 Å [cuboctahedron]", "Pd2": "8 Pd at 2.70 to 2.79 Å, 3 Zn (1 at 2.76 and 2 at 2.79 Å) and 1 Au at 2.80 Å [cuboctahedron]", "Pd3": "2 Zn at 2.69 Å, 8 Pd at 2.72 to 2.88 Å and 2 Au at 2.80 Å [cuboctahedron]", "Au": "12 Pd at 2.80 Å [cuboctahedron]", "Zn": "12 Pd at 2.69 to 2.79 Å [cuboctahedron]"}, "shortest_distances_of_other_pairs_Å": {"Au–Au": 3.88, "Zn–Zn": 3.88, "Au–Zn": 3.88}, "lowest_mixture_of_other_formulas": [{"formula": "Pd8Zn", "space_group": "I4/mmm", "share_of_atoms": 0.562, "formation_energy_eV_per_atom": -0.166, "structure_is_from": "OQMD"}, {"formula": "PdAu", "space_group": "I4_1/amd", "share_of_atoms": 0.25, "formation_energy_eV_per_atom": -0.111, "structure_is_from": "our own calculations"}, {"formula": "Pd2Zn", "space_group": "Pnma", "share_of_atoms": 0.188, "formation_energy_eV_per_atom": -0.48, "structure_is_from": "the Materials Project"}], "energy_above_that_mixture_meV_per_atom": 2}, "structure": {"cell": {"a": 8.877, "b": 3.881, "c": 7.764, "beta": 115.89}, "sites": [["Pd", "4i", 0.2474, 0, 0.8685], ["Pd", "4i", 0.2495, 0, 0.3786], ["Pd", "4i", 0.4991, 0, 0.2598], ["Au", "2a", 0, 0, 0], ["Zn", "2c", 0, 0, 0.5]], "relaxed_in": "r²SCAN", "before_relaxation": {"source": "a calculated one from the Alexandria database", "space_group": "C2/m", "cell": {"a": 8.919, "b": 3.94, "c": 7.863, "beta": 116.2}, "sites": [["Pd", "4i", 0.2475, 0, 0.8686], ["Pd", "4i", 0.2499, 0, 0.3788], ["Pd", "4i", 0.499, 0, 0.2585], ["Au", "2a", 0, 0, 0], ["Zn", "2c", 0, 0, 0.5]]}}, "notes_on_the_results": {"notes": ["The relaxed crystal is itself among the listed phases, one from Alexandria.", "No lower state came from starting with parallel or opposed spins."]}, "run_times": {"relaxation_and_ground_state": ["The learned potential PET-MAD, first guess at the structure, which DFT may not use (8 atoms): 10 s on 4 vCPUs (Intel Xeon).", "r²SCAN single point, 10 runs (8 atoms): from 13 s (288 k-points, light settings) to 38 s (288 k-points, spin-polarised, light settings) on 4 vCPUs (AMD EPYC), summing to 4.2 min.", "r²SCAN single point (8 atoms, 810 k-points): 13 s on 16 vCPUs (AMD EPYC).", "r²SCAN relaxation (8 atoms, 375 k-points, 5 steps): 19 s on 16 vCPUs (AMD EPYC).", "r²SCAN single point with band energies (8 atoms, 400 k-points, bands at 546 k-points): 18 s on 16 vCPUs (AMD EPYC).", "r²SCAN single point with density of states (8 atoms, 192 k-points, 1,536-point k-mesh for the density of states): 10 s on 16 vCPUs (AMD EPYC).", "r²SCAN+SOC single point with density of states (8 atoms, 192 k-points, 1,536-point k-mesh for the density of states): 45 s on 16 vCPUs (AMD EPYC).", "Together these used 45 vCPU-minutes."]}}